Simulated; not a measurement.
{"formula": "Sr2MnPt4Ge3", "space_group": "P-4m2", "property": "orbital make-up of the electronic states", "method": {"name": "r²SCAN, with Löwdin's projections of the states", "program": "our DFT code", "known_error": "In our tests on 61 crystals, our DFT code and VASP agreed within 0.05 eV on a centre and 1 point on a share nine times in ten, but another choice of orbitals often changes a share by 10 to 60% of itself, and typically moves a centre by 0.1 eV, or by 0.3 for an early metal's d and 0.7 for a metal's p."}, "notes": ["Our DFT code projects the states on free atoms' orbitals, made orthogonal by Löwdin's method, and our own script averages over energy, so counts and shares are approximate.", "A shell's centre is the mean energy of the middle 80% of its filled states, over all its element's atoms, and its marks are the means around their 10% and 90% points. Its count includes its share of the bonds, so a formally empty shell has one too.", "Energies are from the Fermi level, and states are counted down to −12 eV, or −17 for Ge 4s and Ge 4p. A shell may have gaps between its marks, so its centre is a mean and needn't be a level. Weight in a distant band can pull a mark far out, and the centre too.", "Densities of states are of both spins, and are converged to about 5%, except beside narrow peaks and in dips. Those at the Fermi level are averaged over about 0.1 eV, so beside a steep edge they take in its tail.", "The rest of the states lies in shells that aren't named, such as most elements' outer s, or in no orbital, as between the atoms. Most metals' empty p shells aren't projected on, so their neighbours' counts and shares take in part of that weight.", "The empty d shell of Sr is projected on for the shares, and not for the counts.", "The d shell of Sr is wide enough to take in part of the neighbours' states, so its weight at the Fermi level can be too high.", "These states are calculated without spin–orbit coupling, which would split Pt 5d.", "The remaining notes are on the crystal's structure and ground state.", "r²SCAN can give a metal moments that are too large, or that the real one lacks, and can choose the wrong order."], "values": {"filled_shells": {"Mn 3d": {"electrons_per_atom": 5.5, "centre_eV": -3.4, "lower_mark_eV": -4.9, "upper_mark_eV": -1.8}, "Pt 5d": {"electrons_per_atom": 9.1, "centre_eV": -3.72, "lower_mark_eV": -5.3, "upper_mark_eV": -1.9}, "Ge 4s": {"electrons_per_atom": 1.6, "centre_eV": -9.11, "lower_mark_eV": -10.5, "upper_mark_eV": -2.5}, "Ge 4p": {"electrons_per_atom": 3.1, "centre_eV": -3.69, "lower_mark_eV": -6.0, "upper_mark_eV": -0.5}}, "states_at_the_fermi_level_per_eV_per_atom": 0.42, "mean_states_per_eV_per_atom_in_ranges_from_the_fermi_level": {"−1.5 to 0 eV": 0.42, "−0.3 to 0 eV": 0.42, "0 to 0.3 eV": 0.48, "0 to 1.5 eV": 0.45}, "shares_at_the_fermi_level_percent": {"Ge 4p": 37, "Pt 5d": 28, "Sr 4d": 18, "Mn 3d": 4, "Ge 4s": 3, "the rest": 11}, "states_at_the_fermi_level_per_eV_per_atom_of_its_element": {"Sr 4d": 0.37, "Mn 3d": 0.17, "Pt 5d": 0.29, "Ge 4s": 0.038, "Ge 4p": 0.51}}, "structure": {"cell": {"a": 4.392, "c": 10.221}, "sites": [["Sr", "2g", 0, 0.5, 0.2516], ["Mn", "1a", 0, 0, 0], ["Pt", "1c", 0.5, 0.5, 0.5], ["Pt", "1d", 0, 0, 0.5], ["Pt", "2g", 0, 0.5, 0.8699], ["Ge", "1b", 0.5, 0.5, 0], ["Ge", "2g", 0, 0.5, 0.6258]], "relaxed_in": "r²SCAN", "starting_structure": "a calculated one from the Alexandria database"}, "ground_state": {"method": "r²SCAN", "program": "our DFT code", "energy_above_hull_meV_per_atom": 42, "magnetic_order": "antiferromagnetic"}, "notes_on_the_results": {"notes": ["Within 1.5 eV of the Fermi level the density of states, per eV and atom and averaged over about 0.1 eV, is highest (0.67) at −0.50 eV. Within 1.5 eV of the Fermi level it is lowest (0.19) at −1.40 eV."]}, "run_times": {"this_property": ["Our DFT code, r²SCAN single point with density of states, 2 runs (20 atoms, 6×6×6 k-mesh, 11×11×11 k-mesh for the density of states, spin-polarised): 2.4 to 4.2 min each on 16 vCPUs (AMD EPYC).", "Of these, the runs added for the analysis of the shells (methods run: r²SCAN) used 67 vCPU-minutes.", "Of these, the runs added for the analysis of the Fermi level (methods run: r²SCAN) used 38 vCPU-minutes.", "A calculation may also rest on runs that weren't added for it."]}}